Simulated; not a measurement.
{"formula": "NbRhIr2", "space_group": "P4/mmm", "property": "relaxed structure and formation energy", "method": {"name": "r²SCAN", "program": "dft", "known_error": "On alloys and other crystals with few anions or none in our tests, it missed measured formation enthalpies by 0.05 eV per atom and volumes by 1.5% on average. Its competing phases and elements may have used any of our builds. Put on one zero, their energies agreed within 0.13 meV per atom in nine of ten, but about one magnetic run in fifty ended in another state."}, "notes": ["A learned potential took the relaxation's first steps, and DFT finished it. No distortion of lower symmetry was looked for, except any that an order of spins or orbitals brings, so the crystal may be unstable against one.", "The values with spin–orbit coupling rest on a further run, with no atom moved. All the others leave it out.", "The hull is built from a list of measured and predicted phases of these elements, in the same method. Most of those were relaxed by a learned potential and then loosely by DFT, which in a few left the potential's cell as it was.", "In our tests the cohesive energies of 22 transition metals missed by 0.4 eV per atom on average, and a compound carries its elements' errors in proportion.", "The states at the Fermi level are averaged over about 0.1 eV.", "The formation energy is relative to bcc Nb, fcc Rh and fcc Ir.", "Our list of phases has no other structure of this formula, so none was compared."], "values": {"formation_energy_eV_per_atom": -0.649, "energy_above_hull_meV_per_atom": 3, "cohesive_energy_eV_per_atom": 7.18, "band_gap_eV": 0.0, "states_at_fermi_level_per_eV_per_atom": 0.37, "unenhanced_sommerfeld_coefficient_mJ_per_K2_per_mol_of_atoms": 0.87, "density_g_per_cm3": 16.39, "volume_Å3_per_atom": 14.7, "magnetic_order": "none", "formation_energy_with_spin_orbit_eV_per_atom": -0.647, "band_gap_with_spin_orbit_eV": 0.0, "states_at_fermi_level_with_spin_orbit_per_eV_per_atom": 0.37, "dimensions_of_bonding": 3, "is_polar": false, "nearest_neighbours_Å": {"Nb–Ir": 2.75, "Rh–Ir": 2.75}, "neighbours": {"Nb": "8 Ir at 2.75 Å and 4 Rh at 2.75 Å [cuboctahedron]", "Rh": "8 Ir at 2.75 Å and 4 Nb at 2.75 Å [cuboctahedron]", "Ir": "4 Nb at 2.75 Å, 4 Rh at 2.75 Å and 4 Ir at 2.75 Å [cuboctahedron]"}, "shortest_distances_of_other_pairs_Å": {"Nb–Nb": 3.87, "Rh–Rh": 3.87}, "lowest_mixture_of_other_formulas": [{"formula": "NbIr3", "space_group": "P6_3/mmc", "share_of_atoms": 0.667, "formation_energy_eV_per_atom": -0.687, "structure_is_by_analogy": true}, {"formula": "NbRh3", "space_group": "P6_3/mmc", "share_of_atoms": 0.333, "formation_energy_eV_per_atom": -0.582, "structure_is_from": "the Materials Project"}], "energy_above_that_mixture_meV_per_atom": 3}, "structure": {"cell": {"a": 3.896, "c": 3.873}, "sites": [["Nb", "1a", 0, 0, 0], ["Rh", "1c", 0.5, 0.5, 0], ["Ir", "2e", 0, 0.5, 0.5]], "relaxed_in": "r²SCAN", "before_relaxation": {"source": "a calculated one from the Alexandria database", "space_group": "P4/mmm", "cell": {"a": 3.924, "c": 3.917}, "sites": [["Nb", "1a", 0, 0, 0], ["Rh", "1c", 0.5, 0.5, 0], ["Ir", "2e", 0, 0.5, 0.5]]}}, "notes_on_the_results": {"notes": ["The NbIr₃ in the mixture lies 9 meV per atom below a measured form, which is in space group Pm-3m (COD 1538111).", "No lower state came from starting with parallel or opposed spins."]}, "run_times": {"relaxation_and_ground_state": ["The learned potential PET-MAD, first guess at the structure, which DFT may not use (4 atoms): 12 s on 4 vCPUs (AMD EPYC).", "r²SCAN single point, 11 runs: from 6 s (4 atoms, 150 k-points, spin-polarised) to 22 s (8 atoms, 320 k-points, spin-polarised, light settings) on 4 vCPUs (AMD EPYC), summing to 2.0 min.", "r²SCAN relaxation (4 atoms, 600 k-points, 4 steps): 11 s on 4 vCPUs (AMD EPYC).", "r²SCAN relaxation (4 atoms, 3,456 k-points, 4 steps): 13 s on 16 vCPUs (AMD EPYC).", "r²SCAN single point with band energies (4 atoms, 686 k-points, bands at 333 k-points): 13 s on 4 vCPUs (AMD EPYC).", "r²SCAN single point with density of states (4 atoms, 2,304 k-points): 16 s on 4 vCPUs (AMD EPYC).", "r²SCAN+SOC single point with density of states (4 atoms, 2,304 k-points): 15 s on 16 vCPUs (AMD EPYC).", "Together these used 19 vCPU-minutes."]}}